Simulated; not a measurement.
{"formula": "Bi4Ti3O12", "space_group": "Aea2", "property": "electric field gradients and quadrupole couplings", "method": {"name": "r²SCAN", "program": "dft", "known_error": "In our tests on 74 crystals, 83 quadrupole couplings of various elements lay typically 10% from the measured ones, and within 25% four times in five, though small ones can be far off."}, "notes": ["The gradients are for atoms at rest. Vzz is the tensor's principal value of largest size. A coupling is the size of eQVzz/h, for the isotope's tabulated quadrupole moment Q (Stone, IAEA, INDC(NDS)-0833, 2021, and for Bi arXiv:2503.19488). A site's number counts its element's sites in the structure's order. The gradients are calculated with harder PAW data than usual, which can change the gradients at elements other than Bi by about a tenth.", "Spin–orbit coupling is left out, which can move the gradients at and beside Bi. In our tests it moved some heavy elements' by next to nothing, and Bi's in Bi₂Se₃ by over half.", "The remaining notes are on the crystal's structure and ground state.", "A crystal with this formula and space group has been made, but this one began from another, predicted structure, and needn't have the same arrangement of atoms.", "With spin–orbit coupling a gap in r²SCAN is usually too narrow, so it needn't be nearer the real one than the gap without."], "caution": "Some of these results are doubtful; see the notes after them.", "values": {"sites": {"Bi1": {"Vzz_1e21_V_per_m2": -46.6, "asymmetry": 0.34, "Vzz_axis": "at 39° to its shortest bond (to O)", "isotope": "209Bi", "quadrupole_coupling_size_MHz": 476, "highest_NQR_line_MHz": 78.5}, "Bi2": {"Vzz_1e21_V_per_m2": -49.7, "asymmetry": 0.26, "Vzz_axis": "at 35° to its shortest bond (to O)", "isotope": "209Bi", "quadrupole_coupling_size_MHz": 508, "highest_NQR_line_MHz": 84.1}, "Ti1": {"Vzz_1e21_V_per_m2": -2.5, "asymmetry": 0.36, "isotope": "49Ti", "quadrupole_coupling_size_MHz": 14.9, "highest_NQR_line_MHz": 3.16}, "Ti2": {"Vzz_1e21_V_per_m2": -2.69, "asymmetry": 0.97, "isotope": "49Ti", "quadrupole_coupling_size_MHz": 16.1, "highest_NQR_line_MHz": 3.09}, "O1": {"Vzz_1e21_V_per_m2": -1.94, "asymmetry": 0.99, "isotope": "17O", "quadrupole_coupling_size_MHz": 1.2, "highest_NQR_line_MHz": 0.318}, "O2": {"Vzz_1e21_V_per_m2": 2.62, "asymmetry": 0.24, "isotope": "17O", "quadrupole_coupling_size_MHz": 1.62, "highest_NQR_line_MHz": 0.481}, "O3": {"Vzz_1e21_V_per_m2": -4.22, "asymmetry": 0.53, "isotope": "17O", "quadrupole_coupling_size_MHz": 2.61, "highest_NQR_line_MHz": 0.747}, "O4": {"Vzz_1e21_V_per_m2": -1.92, "asymmetry": 0.26, "isotope": "17O", "quadrupole_coupling_size_MHz": 1.19, "highest_NQR_line_MHz": 0.351}, "O5": {"Vzz_1e21_V_per_m2": -2.59, "asymmetry": 0.89, "isotope": "17O", "quadrupole_coupling_size_MHz": 1.6, "highest_NQR_line_MHz": 0.432}, "O6": {"Vzz_1e21_V_per_m2": -3.8, "asymmetry": 0.96, "isotope": "17O", "quadrupole_coupling_size_MHz": 2.35, "highest_NQR_line_MHz": 0.626}}}, "structure": {"cell": {"a": 33.125, "b": 5.444, "c": 5.53}, "sites": [["Bi", "8b", 0.0666, 0.0441, 0], ["Bi", "8b", 0.2118, 0.5064, 0.4657], ["Ti", "4a", 0, 0, 0.5583], ["Ti", "8b", 0.1281, 0.0224, 0.5563], ["O", "8b", 0.0044, 0.2405, 0.8503], ["O", "8b", 0.0589, 0.4882, 0.1072], ["O", "8b", 0.1158, 0.2561, 0.8342], ["O", "8b", 0.1177, 0.2716, 0.3359], ["O", "8b", 0.1814, 0.018, 0.5745], ["O", "8b", 0.2499, 0.2591, 0.259]], "relaxed_in": "r²SCAN", "starting_structure": "a calculated one from the Alexandria database"}, "ground_state": {"method": "r²SCAN", "program": "dft", "energy_above_hull_meV_per_atom": 14, "magnetic_order": "none"}, "notes_on_the_results": {"notes": ["By Löwdin's projections, Bi1's p orbital along the axis of Vzz holds 0.61 electrons, and the two across it 0.50 each on average; Bi2's p orbital along the axis of Vzz holds 0.63 electrons, and the two across it 0.50 each on average. These counts move charge from anions to cations, so they compare only between sites with like neighbours, and to about 0.03 electron. In our tests an imbalance of under 0.2 electron followed the gradient poorly.", "Where the asymmetry is near 1, Vzz's sign and axis say little.", "The remaining notes are on the crystal's structure and ground state.", "The crystal lies 14 meV per atom above another structure of this formula, one from the Materials Project in space group Pc.", "The ground state's band edges weren't searched for again with spin–orbit coupling, so its gap with that may be too wide.", "Without spin–orbit coupling, a wide gap in r²SCAN of an oxide of Bi is typically within about 10% of the measured edge of absorption."]}, "run_times": {"this_property": ["r²SCAN single point with electric field gradients (38 atoms, 100 k-points, 800 eV cutoff): 2.0 min on 16 vCPUs (AMD EPYC).", "r²SCAN single point (38 atoms, 100 k-points): 57 s on 16 vCPUs (AMD EPYC).", "Together these used 47 vCPU-minutes."]}}